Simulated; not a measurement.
{"formula": "Ba3NiTa2O9", "space_group": "P-3m1", "property": "formation and cohesive energy", "units": {"formation energy": "eV per atom", "cohesive energy": "eV per atom"}, "notes": ["The measured volume is a single paper's, mostly at room temperature, and other papers' can differ from it by 1 or 2%.", "These energies are for 0 K, without zero-point motion, and without spin–orbit coupling unless their method names it.", "The starting structure is a measured one from the Crystallography Open Database, with 15 atoms in the primitive cell.", "The ground states with a U are in r²SCAN+U (U = 2.4 eV on Ni) and PBE+U (U = 6.2 eV on Ni).", "Each ground state has the lowest of a few collinear magnetic orders, which needn't be the real crystal's.", "A method without structure_from relaxed the crystal itself. Its time sums all of its runs on this crystal, with any search of magnetic orders. A method with structure_from starts from that ground state, whose runs its time leaves out, and so does one with relaxed_again_from, which then relaxes the crystal by its own method. Runs on elements and free atoms, which many crystals share, are mostly left out too. Machines differ, so like runs' times can differ severalfold. K-points are counted before symmetry."], "notes_on_several_methods": [{"methods": ["B3LYP", "HSE06", "HSE06+D3", "HSEsol", "PBE0", "r²SCAN0", "r²SCANh", "HSE06, corrected for spin–orbit coupling"], "note": "Elemental Ni's magnetic order and energy are in doubt, since its d orbitals have several states. In our tests in HSE06, a ferromagnet of lower symmetry lay 0.05 eV per atom below the cubic one that was compared."}], "calculated": {"the local density approximation": [{"method": "LDA", "program": "dft", "notes": ["Its PAW files were made for PBE, and in tests two programs' LDA formation energies typically differed by 0.01 eV per atom, and by 0.02 in oxides."], "values": {"formation energy": -3.065}, "volume_above_measured_percent": -4.9, "magnetic_order": "antiferromagnetic", "vCPU_hours": 1.7, "longest_run": "LDA single point (30 atoms, 96 k-points, spin-polarised): 3.0 min on 16 vCPUs (Intel Xeon)"}], "GGAs": [{"method": "BLYP", "program": "dft", "values": {"formation energy": -2.834}, "volume_above_measured_percent": 6.2, "magnetic_order": "antiferromagnetic", "vCPU_hours": 1.2, "longest_run": "BLYP single point (30 atoms, 90 k-points, spin-polarised): 2.4 min on 16 vCPUs (AMD EPYC)"}, {"method": "PBE", "program": "dft", "values": {"formation energy": -2.715}, "volume_above_measured_percent": 2.3, "magnetic_order": "antiferromagnetic", "vCPU_hours": 1.2, "longest_run": "PBE single point (30 atoms, 90 k-points, spin-polarised): 1.8 min on 16 vCPUs (AMD EPYC)"}, {"method": "PBEsol", "program": "dft", "values": {"formation energy": -2.806}, "volume_above_measured_percent": -2.0, "magnetic_order": "antiferromagnetic", "vCPU_hours": 1.0, "longest_run": "PBEsol single point (30 atoms, 96 k-points, spin-polarised): 99 s on 16 vCPUs (AMD EPYC)"}, {"method": "revPBE", "program": "dft", "values": {"formation energy": -2.554}, "volume_above_measured_percent": 4.6, "magnetic_order": "antiferromagnetic", "vCPU_hours": 1.0, "longest_run": "revPBE single point (30 atoms, 90 k-points, spin-polarised): 94 s on 16 vCPUs (AMD EPYC)"}, {"method": "RPBE", "program": "dft", "values": {"formation energy": -2.539}, "volume_above_measured_percent": 5.5, "magnetic_order": "antiferromagnetic", "vCPU_hours": 1.4, "longest_run": "RPBE single point (30 atoms, 90 k-points, spin-polarised): 3.0 min on 16 vCPUs (AMD EPYC)"}], "GGAs with dispersion forces": [{"method": "PBE+D3", "program": "dft", "values": {"formation energy": -2.793}, "volume_above_measured_percent": 0.2, "magnetic_order": "antiferromagnetic", "vCPU_hours": 1.2, "longest_run": "PBE+D3 single point (30 atoms, 96 k-points, spin-polarised): 94 s on 16 vCPUs (AMD EPYC)"}, {"method": "revPBE+D3", "program": "dft", "values": {"formation energy": -2.701}, "volume_above_measured_percent": 0.6, "magnetic_order": "antiferromagnetic", "vCPU_hours": 1.2, "longest_run": "revPBE+D3 single point with band energies (30 atoms, 144 k-points, bands at 72 k-points, spin-polarised): 1.7 min on 16 vCPUs (AMD EPYC)"}], "meta-GGAs": [{"method": "r²SCAN", "program": "dft", "values": {"formation energy": -3.054, "cohesive energy": 6.54}, "volume_above_measured_percent": 0.2, "magnetic_order": "antiferromagnetic", "vCPU_hours": 1.2, "longest_run": "r²SCAN single point with band energies (30 atoms, 144 k-points, bands at 72 k-points, spin-polarised): 2.2 min on 16 vCPUs (Intel Xeon)"}, {"method": "r²SCAN+D3", "program": "dft", "values": {"formation energy": -3.094}, "volume_above_measured_percent": -0.7, "magnetic_order": "antiferromagnetic", "vCPU_hours": 0.71, "longest_run": "r²SCAN+D3 single point with band energies (30 atoms, 144 k-points, bands at 72 k-points, spin-polarised): 47 s on 16 vCPUs (AMD EPYC)"}, {"method": "r²SCAN+D4", "program": "dft", "values": {"formation energy": -3.098}, "volume_above_measured_percent": -0.4, "magnetic_order": "antiferromagnetic", "vCPU_hours": 0.73, "longest_run": "r²SCAN+D4 single point (30 atoms, 24 k-points, spin-polarised, light settings): 49 s on 4 vCPUs (Intel Xeon)"}, {"method": "r²SCAN+rVV10", "program": "dft", "values": {"formation energy": -3.125, "cohesive energy": 6.72}, "volume_above_measured_percent": -0.9, "magnetic_order": "antiferromagnetic", "vCPU_hours": 1.3, "longest_run": "r²SCAN+rVV10 single point (30 atoms, 144 k-points, spin-polarised): 99 s on 16 vCPUs (Intel Xeon)"}, {"method": "r²SCAN+rVV10, corrected for spin–orbit coupling", "program": "dft", "structure_from": "r²SCAN+rVV10", "spin_orbit_shift_from": {"formation energy": "r²SCAN+rVV10+SOC"}, "values": {"formation energy": -3.122}, "vCPU_hours": 0.52, "longest_run": "r²SCAN+rVV10+SOC single point with band energies (30 atoms, 18 k-points, bands at 13 k-points): 1.9 min on 16 vCPUs (AMD EPYC)"}, {"method": "r²SCAN, corrected for spin–orbit coupling", "program": "dft", "structure_from": "r²SCAN", "spin_orbit_shift_from": {"formation energy": "r²SCAN+SOC"}, "values": {"formation energy": -3.052}, "vCPU_hours": 0.48, "longest_run": "r²SCAN+SOC single point with band energies (30 atoms, 18 k-points, bands at 13 k-points): 1.8 min on 16 vCPUs (AMD EPYC)"}], "functionals with a Hubbard U": [{"method": "PBE+U", "program": "dft", "is_fitted_to_such_measurements": true, "notes": ["The reference energies of O₂, F₂, Cl₂ and each metal with a U, and most values of U, were fitted to measured formation enthalpies, which may have included this crystal's."], "values": {"formation energy": -3.076}, "volume_above_measured_percent": 3.1, "magnetic_order": "antiferromagnetic", "vCPU_hours": 0.91, "longest_run": "PBE+U single point with band energies (30 atoms, 144 k-points, bands at 31 k-points, spin-polarised): 73 s on 16 vCPUs (AMD EPYC)"}, {"method": "r²SCAN+U", "program": "dft", "is_fitted_to_such_measurements": true, "notes": ["The reference energies of O₂, F₂, Cl₂ and each metal with a U, and most values of U, were fitted to measured formation enthalpies, which may have included this crystal's."], "values": {"formation energy": -3.144}, "volume_above_measured_percent": 0.5, "magnetic_order": "antiferromagnetic", "vCPU_hours": 1.0, "longest_run": "r²SCAN+U single point (30 atoms, 144 k-points, spin-polarised): 61 s on 16 vCPUs (AMD EPYC)"}, {"method": "r²SCAN+U, corrected for spin–orbit coupling", "program": "dft", "structure_from": "r²SCAN+U", "spin_orbit_shift_from": {"formation energy": "r²SCAN+U+SOC"}, "is_fitted_to_such_measurements": true, "notes": ["The reference energies of O₂, F₂, Cl₂ and each metal with a U, and most values of U, were fitted to measured formation enthalpies, which may have included this crystal's."], "values": {"formation energy": -3.142}, "vCPU_hours": 0.74, "longest_run": "r²SCAN+U+SOC single point with band energies (30 atoms, 18 k-points, bands at 13 k-points): 2.8 min on 16 vCPUs (AMD EPYC)"}], "hybrid functionals": [{"method": "B3LYP", "program": "dft", "values": {"formation energy": -3.061}, "volume_above_measured_percent": 3.4, "magnetic_order": "antiferromagnetic", "vCPU_hours": 4.4, "longest_run": "B3LYP single point (30 atoms, 18 k-points, spin-polarised): 4.6 min on 16 vCPUs (AMD EPYC)"}, {"method": "HSE06", "program": "dft", "values": {"formation energy": -2.928}, "volume_above_measured_percent": 0.1, "magnetic_order": "antiferromagnetic, undecided", "vCPU_hours": 4.4, "longest_run": "HSE06 single point (30 atoms, 18 k-points, spin-polarised): 4.2 min on 16 vCPUs (AMD EPYC)", "notes_on_the_results": {"notes": ["Its formation energy is from bcc Ba (space group Im-3m), fcc Ni (space group Fm-3m, antiferromagnetic in the lowest state that our search found in HSE06, unlike the real metal), bcc Ta (space group Im-3m) and O₂ molecules."]}}, {"method": "HSE06+D3", "program": "dft", "values": {"formation energy": -3.022}, "volume_above_measured_percent": -2.7, "magnetic_order": "antiferromagnetic", "vCPU_hours": 6.5, "longest_run": "HSE06+D3 single point (30 atoms, 18 k-points, spin-polarised): 13 min on 16 vCPUs (Intel Xeon)"}, {"method": "HSEsol", "program": "dft", "values": {"formation energy": -3.016}, "volume_above_measured_percent": -2.7, "magnetic_order": "antiferromagnetic", "vCPU_hours": 13, "longest_run": "HSEsol relaxation (30 atoms, 18 k-points, spin-polarised, 7 steps): 21 min on 16 vCPUs (AMD EPYC)"}, {"method": "PBE0", "program": "dft", "values": {"formation energy": -2.957}, "volume_above_measured_percent": 0.0, "magnetic_order": "antiferromagnetic, undecided", "vCPU_hours": 4.2, "longest_run": "PBE0 single point (30 atoms, 18 k-points, spin-polarised): 6.0 min on 16 vCPUs (Intel Xeon)", "notes_on_the_results": {"notes": ["Its formation energy is from bcc Ba (space group Im-3m), fcc Ni (space group Fm-3m, antiferromagnetic in the lowest state that our search found in PBE0, unlike the real metal), bcc Ta (space group Im-3m) and O₂ molecules."]}}, {"method": "r²SCAN0", "program": "dft", "values": {"formation energy": -3.183}, "volume_above_measured_percent": -0.9, "magnetic_order": "antiferromagnetic, undecided", "vCPU_hours": 4.3, "longest_run": "r²SCAN0 single point (30 atoms, 18 k-points, spin-polarised): 6.0 min on 16 vCPUs (AMD EPYC)", "notes_on_the_results": {"notes": ["Its formation energy is from bcc Ba (space group Im-3m), fcc Ni (space group Fm-3m, antiferromagnetic in the lowest state that our search found in r²SCAN0, unlike the real metal), bcc Ta (space group Im-3m) and O₂ molecules."]}}, {"method": "r²SCANh", "program": "dft", "values": {"formation energy": -3.109}, "volume_above_measured_percent": -0.3, "magnetic_order": "antiferromagnetic", "vCPU_hours": 4.5, "longest_run": "r²SCANh single point (30 atoms, 18 k-points, spin-polarised): 4.7 min on 16 vCPUs (AMD EPYC)"}, {"method": "HSE06, corrected for spin–orbit coupling", "program": "dft", "structure_from": "HSE06", "spin_orbit_shift_from": {"formation energy": "r²SCAN+SOC"}, "values": {"formation energy": -2.926}, "vCPU_hours": 0.52, "longest_run": "r²SCAN+SOC single point with band energies (30 atoms, 18 k-points, bands at 12 k-points): 1.9 min on 16 vCPUs (AMD EPYC)", "notes_on_the_results": {"notes": ["Its formation energy is from bcc Ba (space group Im-3m), fcc Ni (space group Fm-3m, antiferromagnetic in the lowest state that our search found in HSE06, unlike the real metal), bcc Ta (space group Im-3m) and O₂ molecules."]}}]}}